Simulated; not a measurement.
{"formula": "EuPd2Si2", "space_group": "I4/mmm", "property": "relaxed structure and ground state", "method": {"name": "r²SCAN", "program": "dft", "in_general": "The crystal is relaxed with density functional theory in a plane-wave PAW code, using r²SCAN, a meta-GGA functional, with spin. DFT starts from a learned potential's guess (PET-MAD or PET-OMat) where that lies near the starting structure, and from the starting structure too where the guess goes far. A few collinear magnetic orders are tried wherever a moment survives, and the relaxation keeps the starting symmetry unless such an order lowers it. All this is at 0 K, for perfectly ordered crystals, without zero-point energy, spin–orbit coupling, a Hubbard U or long-range dispersion forces.", "caveats": ["r²SCAN puts Eu's filled 4f levels too high, which narrows the gap of a compound of divalent Eu or closes it, and its volume can be 5% too small. It also binds trivalent Eu too weakly, by about 0.6 eV for each Eu atom beyond its usual error, in our test against measurement."]}, "notes": ["r²SCAN puts Eu's filled 4f levels too high, which narrows the gap of a compound of divalent Eu or closes it, and its volume can be 5% too small. It also binds trivalent Eu too weakly, by about 0.6 eV for each Eu atom beyond its usual error, in our test against measurement."], "structure": {"cell": {"a": 4.227, "c": 9.949}, "sites": [["Eu", "2a", 0, 0, 0], ["Pd", "4d", 0, 0.5, 0.25], ["Si", "4e", 0, 0, 0.3786]], "relaxed_in": "r²SCAN", "starting_structure": "a calculated one from the Materials Project", "before_relaxation": {"space_group": "I4/mmm", "cell": {"a": 4.237, "c": 9.953}, "sites": [["Eu", "2a", 0, 0, 0], ["Pd", "4d", 0, 0.5, 0.25], ["Si", "4e", 0, 0, 0.3785]]}}, "values": {"volume_Å3_per_atom": 17.78, "density_g_per_cm3": 7.86, "formation_energy_eV_per_atom": -0.851, "cohesive_energy_eV_per_atom": 4.79, "band_gap_eV": 0.0, "magnetic_order": "antiferromagnetic", "net_spin_moment_μB_per_formula_unit": 0.0, "largest_atomic_spin_moment_μB": 6.71}, "notes_on_the_results": {"notes": ["Relaxed EuPd₂Si₂: space group I4/mmm, 5 atoms in the primitive cell, 17.78 Å³ per atom, 7.86 g/cm³", "Neighbours: Eu has 8 Si at 3.22 Å and 8 Pd at 3.26 Å [2 more Si at 3.77 Å]. Pd has 4 Si at 2.47 Å, 4 Pd at 2.99 Å and 4 Eu at 3.26 Å. Si has 1 Si at 2.42 Å, 4 Pd at 2.47 Å and 4 Eu at 3.22 Å [1 more Eu at 3.77 Å].", "Formation energy: −0.851 eV per atom, from distorted bcc Eu (space group Cmme, antiferromagnetic in r²SCAN), fcc Pd (space group Fm-3m, ferromagnetic in r²SCAN, unlike the real metal; the moments lower it by about 10 meV per atom) and Si (space group Fd-3m).", "Magnetism: antiferromagnetic, with no net moment. Spins are parallel out to 4.23 Å, and opposed in all of the Eu–Eu pairs at 5.80 Å and in none at 5.98 Å. The spins form alternating (001) layers, 5.0 Å apart. The moments within atomic spheres, whose radii are about 0.4 of each atom's shortest bond and so grow with it, are Eu ±6.71 μB.", "This is the lowest state found from four collinear starts. On the structure relaxed from parallel spins, rougher runs with fewer k-points give the states these energies in meV per Eu, by the share of Eu–Eu pairs that are opposed: this order (none at 4.24 Å and all at 5.79 Å), −17.2; all at 4.24 Å and half at 5.79 Å, −16.3; half at 4.24 Å and half at 5.79 Å, −5.1; parallel, 0. With each relaxed and with the full k-points, this state lies 19.6 meV per Eu below parallel spins.", "Band gap (r²SCAN): none, so it is a metal. The density of states at the Fermi level, averaged over about 0.1 eV, is 0.75 per eV per atom."]}, "run_times": {"this_calculation": ["r²SCAN single point, 9 runs (spin-polarised): from 7 s (5 atoms, 128 k-points) to 29 s (10 atoms, 486 k-points) on 4 vCPUs (AMD EPYC), summing to 2.0 min.", "r²SCAN single point (10 atoms, 256 k-points, spin-polarised, light settings): 10 s on 16 vCPUs (AMD EPYC).", "r²SCAN relaxation, 2 runs (spin-polarised): 8 s (5 atoms, 512 k-points, 4 steps) and 13 s (10 atoms, 486 k-points, 5 steps) on 16 vCPUs (AMD EPYC).", "r²SCAN single point with band energies (10 atoms, 486 k-points, bands at 126 k-points, spin-polarised): 22 s on 16 vCPUs (Intel Xeon).", "Together these used 22 vCPU-minutes."]}}